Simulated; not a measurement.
{"formula": "CsAgCl4", "space_group": "C2/c", "property": "spin–orbit splittings at the band edges", "method": {"name": "r²SCAN with spin–orbit coupling", "program": "dft", "known_error": "In our tests on 11 semiconductors with no atom heavier than tellurium, r²SCAN's split-off energies were typically 5% under the measured ones (in Carrier and Wei, arXiv:cond-mat/0403409), while its gaps are usually too narrow, and its spin splittings have had only one test against measurement (Sakano et al., arXiv:1205.3005)."}, "notes": ["The bands, and so the gap, were made self-consistent with spin–orbit coupling, with no atom moved.", "The crystal has an inversion, which with time reversal keeps every level twofold, so no band's spins are split.", "Coordinates of k are in the reciprocal axes of the conventional cell.", "The remaining notes are on the crystal's structure and ground state.", "The gap of a halide in r²SCAN+rVV10 is typically 25 to 35% too narrow, by our tests."], "caution": "The crystal's structure or ground state is in some doubt; see the notes after the results.", "structure": {"cell": {"a": 14.212, "b": 6.265, "c": 8.147, "beta": 104.8}, "sites": [["Cs", "4e", 0, 0.1506, 0.25], ["Ag", "4c", 0.25, 0.25, 0], ["Cl", "8f", 0.0893, 0.358, 0.9219], ["Cl", "8f", 0.2044, 0.0525, 0.6265]], "relaxed_in": "r²SCAN+rVV10", "starting_structure": "a calculated one, made by putting other elements into a structure from the Materials Project or the Crystallography Open Database and relaxing it with the learned potential PET-OMat"}, "values": {"r²SCAN_gap_without_the_coupling_eV": 1.23, "r²SCAN_gap_with_the_coupling_eV": 1.22, "valence_top_at": "zone-boundary point k = (0.5, 0.5, −0.5)", "conduction_bottom_at": "near k = (0.31, 0.01, −0.44)", "valence_spin_splitting_meV": 0, "valence_spin_splitting_coefficient_α_eV_Å": 0, "conduction_spin_splitting_meV": 0, "conduction_spin_splitting_coefficient_α_eV_Å": 0}, "ground_state": {"method": "r²SCAN+rVV10", "program": "dft", "energy_above_hull_meV_per_atom": 55, "magnetic_order": "none"}, "notes_on_the_results": {"notes": ["Without the coupling, neither edge is a threefold level that lies clear of the other bands, so no split-off energy is given.", "The remaining notes are on the crystal's structure and ground state.", "The crystal's relaxation moved far from the starting structure."]}, "run_times": {"this_property": ["r²SCAN single point, 2 runs (12 atoms): 9 s (30 k-points) and 13 s (120 k-points) on 4 vCPUs (Intel Xeon 6975P-C).", "r²SCAN single point with band energies, 3 runs (12 atoms, 30 k-points): from 11 s (bands at 15 k-points) to 26 s (bands at 46 k-points) on 4 vCPUs (Intel Xeon), summing to 53 s.", "r²SCAN+SOC single point with band energies (12 atoms, 30 k-points, with a search for the band edges over many further k-points): 27 s on 16 vCPUs (Intel Xeon).", "Together these used 12 vCPU-minutes."]}}